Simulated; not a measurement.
{"formula": "Ba2AuBi3", "space_group": "Pmm2", "property": "optical response and colour of a metal", "method": {"name": "r²SCAN+rVV10", "program": "dft", "known_error": "In our tests on 21 metals, its reflectance near 633 nm missed the measured one by 4 percentage points in the median, but by 19 to 28 in copper, TiN and AuAl₂, and in an earlier test by 38 in VN."}, "notes": ["The spectrum is that of independent particles, without local fields or spin–orbit coupling. The free electrons' damping isn't calculated, but taken as 0.1 eV. The transitions between bands are smeared by 0.1 eV, and their lifetimes, which would smooth peaks and dips, are left out.", "A reflectance is a flat surface's at normal incidence, and the colour is that of its mirror reflection in daylight. They and ε are means over polarisations. The film is free-standing and has that mean ε, and the sunlight is AM1.5G. The sphere is far smaller than the wavelength, and a value for a range is a mean over photon energy. The dip is the lowest clear local minimum from 390 to 750 nm, and its place is only rough.", "The lowest plasmon is taken as the first energy at which ε₁ rises through zero with an ε₂ under 2, or under 5 if that zero is sharp. The strongest peak of energy loss can lie far higher. Over 8 eV ε₁ often grazes zero, so the plasmon can be many eV wide, and another zero could have counted. Its energy hasn't been tested against measurement."], "structure": {"cell": {"a": 4.78, "b": 4.962, "c": 9.15}, "sites": [["Ba", "1a", 0, 0, 0], ["Ba", "1b", 0, 0.5, 0.4922], ["Au", "1c", 0.5, 0, 0.3209], ["Bi", "1c", 0.5, 0, 0.6269], ["Bi", "1d", 0.5, 0.5, 0.1826], ["Bi", "1d", 0.5, 0.5, 0.8361]], "relaxed_in": "r²SCAN+rVV10", "starting_structure": "a calculated one from the Alexandria database"}, "values": {"unscreened_plasma_energy_of_free_electrons_eV": 2.82, "least_unscreened_plasma_energy_over_polarisations_eV": 2.21, "polarisation_of_plasmon_and_onset": "along c", "lowest_plasmon_eV": 10.21, "interband_onset_eV": null, "reflectance_percent": {"450 nm": 42, "550 nm": 43, "633 nm": 45, "650 nm": 44}, "permittivity_at_633_nm": {"ε1": 3.2, "ε2": 17}, "dip_in_reflectance": {"wavelength_nm": 740, "reflectance_percent": 39}, "interband_ε2": {"0.5 eV": 18, "0.75 eV": 15, "1 eV": 20, "1.25 eV": 22, "1.5 eV": 17, "2 eV": 17, "3 eV": 9.8, "5 eV": 6.8}, "colour_CIELAB": {"L*": 72, "a*": 1, "b*": 3, "C*": 3}, "sunlight_absorbed_by_an_opaque_piece_percent": 54, "daylight_through_a_10_nm_film_percent": 32, "width_of_hyperbolic_range_eV": 0.29, "absorption_of_a_small_sphere_in_water_um2_per_um3": {"400 to 700 nm": 14, "700 to 1350 nm": 7.2}, "mean_interband_ε2_from_800_to_2500_nm": 18}, "ground_state": {"method": "r²SCAN+rVV10", "program": "dft", "energy_above_hull_meV_per_atom": 98, "magnetic_order": "none"}, "notes_on_the_results": {"notes": ["The free electrons' plasma energy is 2.82 eV (2.6 along a, 2.2 along b and 3.5 along c). The plasmon is given for light polarised along c, where the crystal conducts best. That polarisation's ε₁ first rises through zero at 0.62 eV, but with an ε₂ of 25 that is too damped to count as a plasmon. The lowest zero that is sharp, or has little loss, is the plasmon at 10.21 eV.", "Up to 8 eV, the mean ε₂ of the transitions between bands has a local peak of 23 at 1.2 eV. For light polarised along c, the ε₂ of the transitions between bands is already over 1 at 0.3 eV, the lowest energy that is looked at, so no onset is given. A clear window, in which it stays under 1 just above the plasmon, is looked for only where the plasmon lies under 5 eV.", "At 633 nm, by axis, ε is 6.7 + 3.2i along a, 7.7 + 25i along b and −4.7 + 22i along c. Depending on the polarisation, it reflects 23% along a, 54% along b and 60% along c, a contrast of 37 points.", "Between 0.5 and 5 eV, a small sphere of it in water absorbs with its most prominent peak at 0.95 eV, where its cross-section for each volume is 11 μm² per μm³ and ε is −3.0 + 3.5i for the polarisation that absorbs most. By 5 eV that cross-section has risen further, to 75. The sphere's plasmon needs ε₁ near −3.5 and a small ε₂.", "From 0.64 eV to 0.93 eV the crystal is hyperbolic: ε₁ is negative for one polarisation and positive for another, and in both larger in size than ε₂. The loss matters least at 0.76 eV, where ε is −10 + 5.7i along a, 21 + 19i along b and 11 + 25i along c. Its lower end is set by the positive ε₁, and just beyond it ε is 18 + 18i along b. Its upper end is set by the negative ε₁, and just beyond it ε is −3.3 + 3.6i along a."]}, "run_times": {"this_property": ["r²SCAN+rVV10 single point with independent-particle optics (6 atoms, 280 k-points, 140-point k-mesh for the optics, 111 bands, k·p interpolation between the k-points): 81 s on 4 vCPUs (AMD EPYC)."]}}